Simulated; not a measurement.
{"formula": "Sr(BH4)2", "space_group": "Pbcn", "property": "dielectric response", "method": {"name": "r²SCAN perturbation theory, at 0 K", "program": "dft", "known_error": "In our tests against measurements, in r²SCAN, electronic permittivities of main-group and closed-shell compounds were typically 4% too high (65 crystals)."}, "notes": ["The indices and the reflectance, at normal incidence, hold well below the gap and above the vibrations, and the polarisability is by Clausius and Mossotti's relation. A single permittivity is a mean over directions, and the single index and the reflectance follow from the mean electronic permittivity. The principal indices are listed lowest first, and the birefringence is their spread.", "Tensors have x along a and y in the plane of a and b, and a Born tensor is that of the atom at its site's listed position, with a row for each direction of the field. An element's sites are numbered in the structure's order.", "The listed frequencies are harmonic, at Γ and transverse, with each degenerate set given once. Stability away from Γ wasn't calculated.", "The remaining notes are on the crystal's structure and ground state.", "The gap in r²SCAN is typically 20 to 30% too narrow, by our tests."], "caution": "Some of these results are doubtful; see the notes after them.", "structure": {"cell": {"a": 6.759, "b": 8.523, "c": 7.744}, "sites": [["Sr", "4c", 0, 0.1335, 0.25], ["B", "8d", 0.2105, 0.1529, 0.5765], ["H", "8d", 0.0358, 0.1166, 0.5823], ["H", "8d", 0.2068, 0.3934, 0.2072], ["H", "8d", 0.2079, 0.4044, 0.9513], ["H", "8d", 0.2095, 0.2956, 0.5654]], "relaxed_in": "r²SCAN", "starting_structure": "a calculated one from the Materials Cloud three-dimensional crystals database, as copied in the data set Massive Atomic Diversity"}, "values": {"static_permittivity": null, "electronic_permittivity": 2.6, "ionic_permittivity": null, "refractive_index": 1.61, "principal_refractive_indices": [1.59, 1.609, 1.633], "birefringence": 0.043, "reflectance_below_the_gap": 0.055, "electronic_polarisability_Å3_per_formula_unit": 9.24, "static_permittivity_tensor": null, "electronic_permittivity_tensor": [[2.53, 0, 0], [0, 2.59, 0], [0, 0, 2.67]], "born_charges_e": [{"site": "Sr", "mean": 2.35, "tensor": [[2.19, 0, -0.02], [0, 2.29, 0], [0, 0, 2.58]]}, {"site": "B", "mean": 0.12, "tensor": [[0.11, 0.02, -0.04], [-0.02, 0.07, 0.05], [-0.11, 0.08, 0.17]]}, {"site": "H1", "mean": -0.35, "tensor": [[-0.53, -0.2, -0.02], [-0.22, -0.24, 0.04], [-0.03, 0.04, -0.27]]}, {"site": "H2", "mean": -0.32, "tensor": [[-0.27, -0.06, 0.17], [-0.05, -0.24, -0.06], [0.18, -0.08, -0.45]]}, {"site": "H3", "mean": -0.31, "tensor": [[-0.21, -0.02, -0.02], [0.02, -0.21, 0.12], [-0.07, 0.14, -0.52]]}, {"site": "H4", "mean": -0.32, "tensor": [[-0.2, -0.17, -0.07], [-0.1, -0.54, -0.04], [-0.06, -0.03, -0.22]]}], "infrared_active_frequencies_cm-1": [77, 101, 111, 114, 118, 159, 170, 210, 227, 235, 246, 273, 288, 328, 391, 392, 400, 472, 488, 498, 1074, 1079, 1083, 1113, 1114, 1117, 1193, 1195, 1199, 1275, 1281, 1284, 1297, 1299, 1304, 2364, 2365, 2366, 2391, 2400, 2404, 2410, 2411, 2427, 2428, 2442, 2442], "permittivity_that_each_adds": null, "other_optical_frequencies_cm-1": [41, 72, 75, 94, 101, 102, 107, 107, 109, 142, 150, 151, 169, 184, 196, 212, 220, 230, 237, 244, 256, 262, 291, 315, 319, 328, 355, 407, 418, 422, 437, 442, 482, 486, 503, 508, 515, 1082, 1083, 1083, 1084, 1087, 1115, 1116, 1116, 1117, 1124, 1194, 1196, 1196, 1199, 1200, 1278, 1279, 1281, 1283, 1284, 1300, 1302, 1303, 1303, 1306, 2362, 2363, 2365, 2367, 2367, 2399, 2405, 2407, 2414, 2415, 2417, 2423, 2424, 2428, 2428, 2434, 2435, 2436, 2436, 2456], "highest_polar_longitudinal_frequency_cm-1": 2450}, "ground_state": {"method": "r²SCAN", "program": "dft", "energy_above_hull_meV_per_atom": 0, "magnetic_order": "none"}, "notes_on_the_results": {"notes": ["The static permittivity is too unsure to count as a result. It rests on a polar vibration so soft, at 111 cm⁻¹, that a small error in the forces would change it by more than a fifth. As calculated, the static permittivity would be 5.69 along a, 8.07 along b and 6.54 along c, with a mean of 6.77. The polar vibrations' mean frequency, weighted by what each adds and taken over inverse squares, is only roughly 132 cm⁻¹.", "The lowest optical vibration's kinetic energy is 60% Sr, 29% B and 11% H, and the highest one's 90% H.", "The lowest vibration at Γ, at 41 cm⁻¹, is too near zero to tell whether the crystal would distort.", "The structure's symmetry forbids piezoelectricity."]}, "run_times": {"this_property": ["r²SCAN DFPT Γ-point phonons, permittivity and Born charges with their ground state (44 atoms, 24 k-points, further k-points of its own for the field's response): 36 s on 16 vCPUs (AMD EPYC)."]}}